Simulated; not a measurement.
{"formula": "Ta3N5", "space_group": "Cmcm", "property": "shifts of the vibrations at Γ with pressure", "method": {"name": "harmonic modes at Γ, from force constants by perturbation theory in r²SCAN, in cells with 2% less and more volume, with the shape and atoms relaxed", "program": "The DFT code, with our own scripts for the modes and their slopes", "known_error": "In our tests on 14 insulators without moments, half of 62 measured slopes, all under 10 cm⁻¹ per GPa, were met within 0.4, and nine in ten within 1.1."}, "notes": ["A Grüneisen parameter is −d ln ν/d ln V, and a slope is that times the frequency over the bulk modulus, both at zero pressure and 0 K.", "In our tests, two codes' Grüneisen parameters differed by up to 0.15 for lines above 170 cm⁻¹, and mostly by up to 0.4 for those from 90 to 150, and none under 90 was compared. For a line near 90 cm⁻¹ that pressure softens fast, they were −5.9 and −4.4.", "Polar modes are taken at their transverse frequencies.", "The values leave out spin–orbit coupling.", "The remaining notes are on the crystal's structure and ground state.", "The gap in r²SCAN is typically 20 to 30% too narrow, by our tests."], "structure": {"cell": {"a": 3.873, "b": 10.261, "c": 10.296}, "sites": [["Ta", "4c", 0, 0.1968, 0.25], ["Ta", "8f", 0, 0.1333, 0.56], ["N", "4c", 0, 0.763, 0.25], ["N", "8f", 0, 0.047, 0.1188], ["N", "8f", 0, 0.3079, 0.0741]], "relaxed_in": "r²SCAN", "starting_structure": "a measured one from the Crystallography Open Database"}, "values": {"highest_mode_slope_cm-1_per_GPa": 4.9, "highest_mode_gruneisen_parameter": 1.42, "least_gruneisen_parameter_of_modes_from_50_cm-1": -4.47, "modes": [{"frequency_cm-1": 89, "symmetry": "B1g", "allowed_in": "Raman", "gruneisen_parameter": 1.2, "slope_cm-1_per_GPa": 0.4, "kinetic_energy_and_motion": "Ta 96%"}, {"frequency_cm-1": 103, "symmetry": "Ag", "allowed_in": "Raman", "gruneisen_parameter": 2.3, "slope_cm-1_per_GPa": 0.9, "kinetic_energy_and_motion": "Ta 97%"}, {"frequency_cm-1": 139, "symmetry": "Ag", "allowed_in": "Raman", "gruneisen_parameter": 2.1, "slope_cm-1_per_GPa": 1.1, "kinetic_energy_and_motion": "Ta 99%"}, {"frequency_cm-1": 190, "symmetry": "B2g", "allowed_in": "Raman", "gruneisen_parameter": -4.47, "slope_cm-1_per_GPa": -3.3, "kinetic_energy_and_motion": "N 100%"}, {"frequency_cm-1": 269, "symmetry": "Ag", "allowed_in": "Raman", "gruneisen_parameter": 1.47, "slope_cm-1_per_GPa": 1.5, "kinetic_energy_and_motion": "Ta 96%"}, {"frequency_cm-1": 408, "symmetry": "Ag", "allowed_in": "Raman", "gruneisen_parameter": 1.44, "slope_cm-1_per_GPa": 2.3, "kinetic_energy_and_motion": "N 96%"}, {"frequency_cm-1": 501, "symmetry": "Ag", "allowed_in": "Raman", "gruneisen_parameter": 1.22, "slope_cm-1_per_GPa": 2.4, "kinetic_energy_and_motion": "N 98%; stretches Ta–N"}, {"frequency_cm-1": 528, "symmetry": "Ag", "allowed_in": "Raman", "gruneisen_parameter": 1.03, "slope_cm-1_per_GPa": 2.1, "kinetic_energy_and_motion": "N 100%"}, {"frequency_cm-1": 608, "symmetry": "Ag", "allowed_in": "Raman", "gruneisen_parameter": 1.05, "slope_cm-1_per_GPa": 2.5, "kinetic_energy_and_motion": "N 99%; stretches Ta–N"}, {"frequency_cm-1": 898, "symmetry": "Ag", "allowed_in": "Raman", "gruneisen_parameter": 1.42, "slope_cm-1_per_GPa": 4.9, "kinetic_energy_and_motion": "N 100%; stretches Ta–N"}], "other_modes_as_cm-1_and_gruneisen_parameter": [[87, 0.9], [89, 3.3], [98, 3.0], [119, 2.4], [122, 1.1], [127, 1.8], [156, 2.3], [170, 2.17], [183, 2.02], [199, 2.55], [232, 1.27], [250, -1.86], [271, 2.85], [285, -1.71], [307, -1.18], [319, 2.07], [321, 2.41], [400, 1.72], [462, 3.4], [470, 1.4], [515, 1.23], [520, 1.31], [541, 2.63], [546, 1.42]], "bulk_modulus_GPa": 259, "percent_change_of_axes_for_1_percent_of_volume": {"a": 0.27, "b": 0.33, "c": 0.39}}, "ground_state": {"method": "r²SCAN", "program": "dft", "energy_above_hull_meV_per_atom": 0, "magnetic_order": "none"}, "notes_on_the_results": {"notes": ["11 more frequencies, from 558 to 867 cm⁻¹, aren't listed.", "A separate calculation of its harmonic spectrum, by frozen waves, found no imaginary mode at its own wavevectors."]}, "run_times": {"this_property": ["r²SCAN relaxation in a fixed cell, 6 runs (16 atoms, 180 k-points): from 15 s (3 steps) to 35 s (6 steps) on 16 vCPUs, summing to 2.6 min.", "r²SCAN DFPT Γ-point phonons with their ground state, 3 runs (16 atoms, 80 k-points): 2.0 to 3.2 min each on 16 vCPUs (AMD EPYC), summing to 7.4 min.", "Together these used 2.7 vCPU-hours."]}}